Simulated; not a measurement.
{"formula": "Ga4Sn", "space_group": "I4/mmm", "property": "orbital make-up of the electronic states", "method": {"name": "r²SCAN, with Löwdin's projections of the states", "program": "our DFT code", "known_error": "In our tests on 61 crystals, our DFT code and VASP agreed within 0.05 eV on a centre and 1 point on a share nine times in ten, but another choice of orbitals often changes a share by 10 to 60% of itself, and typically moves a centre by 0.1 eV, or by 0.3 for an early metal's d and 0.7 for a metal's p."}, "notes": ["Our DFT code projects the states on free atoms' orbitals, made orthogonal by Löwdin's method, and our own script averages over energy, so counts and shares are approximate.", "A shell's centre is the mean energy of the middle 80% of its filled states, over all its element's atoms, and its marks are the means around their 10% and 90% points. Its count includes its share of the bonds, so a formally empty shell has one too.", "Energies are from the Fermi level, and states are counted down to −17 eV. A shell may have gaps between its marks, so its centre is a mean and needn't be a level. Weight in a distant band can pull a mark far out, and the centre too.", "Densities of states are of both spins, and are converged to about 5%, except beside narrow peaks and in dips. Those at the Fermi level are averaged over about 0.1 eV, so beside a steep edge they take in its tail.", "The rest of the states lies in shells that aren't named, such as most elements' outer s, or in no orbital, as between the atoms.", "These states are calculated without spin–orbit coupling, which would split Sn 5p.", "The remaining notes are on the crystal's structure and ground state.", "r²SCAN puts grey tin, the reference for Sn, about 0.1 eV per atom too far below white tin, the metal (against the real difference in Mehl et al., arXiv:2010.07168). So a metal's formation energy can be about 0.1 eV too high for each Sn atom, as our fit to measured intermetallics also finds, with a wide scatter. That changes its energy above the hull only where elemental Sn is a competing phase."], "values": {"filled_shells": {"Ga 4s": {"electrons_per_atom": 1.1, "centre_eV": -6.14, "lower_mark_eV": -10.4, "upper_mark_eV": -1.6}, "Ga 4p": {"electrons_per_atom": 2.0, "centre_eV": -4.18, "lower_mark_eV": -9.2, "upper_mark_eV": -0.8}, "Sn 5s": {"electrons_per_atom": 1.7, "centre_eV": -6.1, "lower_mark_eV": -9.3, "upper_mark_eV": -1.9}, "Sn 5p": {"electrons_per_atom": 1.8, "centre_eV": -2.93, "lower_mark_eV": -8.4, "upper_mark_eV": -0.4}}, "states_at_the_fermi_level_per_eV_per_atom": 0.36, "mean_states_per_eV_per_atom_in_ranges_from_the_fermi_level": {"−1.5 to 0 eV": 0.37, "−0.3 to 0 eV": 0.39, "0 to 0.3 eV": 0.35, "0 to 1.5 eV": 0.41}, "shares_at_the_fermi_level_percent": {"Ga 4p": 48, "Sn 5p": 28, "Ga 4s": 18, "Sn 5s": 3, "the rest": 2}, "states_at_the_fermi_level_per_eV_per_atom_of_its_element": {"Ga 4s": 0.083, "Ga 4p": 0.22, "Sn 5s": 0.057, "Sn 5p": 0.51}}, "structure": {"cell": {"a": 4.289, "c": 11.085}, "sites": [["Ga", "4d", 0, 0.5, 0.25], ["Ga", "4e", 0, 0, 0.3893], ["Sn", "2a", 0, 0, 0]], "relaxed_in": "r²SCAN", "starting_structure": "a calculated one from the Alexandria database"}, "ground_state": {"method": "r²SCAN", "program": "our DFT code", "energy_above_hull_meV_per_atom": 133, "magnetic_order": "none"}, "notes_on_the_results": {"notes": ["Within 1.5 eV of the Fermi level the density of states, per eV and atom and averaged over about 0.1 eV, is highest (0.52) at the upper end of that range. Within 1.5 eV of the Fermi level it is lowest (0.32) at −0.40 eV."]}, "run_times": {"this_property": ["Our DFT code, r²SCAN single point with density of states (5 atoms, 9×9×9 k-mesh, 17×17×17 k-mesh for the density of states): 46 s on 4 vCPUs (Intel Xeon)."]}}